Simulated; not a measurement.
{"formula": "AgMoSbO6", "space_group": "P-31c", "property": "orbital make-up of the electronic states", "method": {"name": "r²SCAN, with Löwdin's projections of the states", "program": "our DFT code", "known_error": "In our tests on 61 crystals, our DFT code and VASP agreed within 0.05 eV on a centre and 1 point on a share nine times in ten, but another choice of orbitals often changes a share by 10 to 60% of itself, and typically moves a centre by 0.1 eV, or by 0.3 for an early metal's d and 0.7 for a metal's p."}, "notes": ["Our DFT code projects the states on free atoms' orbitals, made orthogonal by Löwdin's method, and our own script averages over energy, so counts and shares are approximate.", "A shell's centre is the mean energy of the middle 80% of its filled states, over all its element's atoms, and its marks are the means around their 10% and 90% points. Its count includes its share of the bonds, so a formally empty shell has one too.", "What a shell has below the lowest energy that is counted, as in the 2s bands of N, O and F, is left out, so its count can be short.", "Energies are from the valence-band top, and states are counted down to −12 eV, or −17 for Sb 5s. A shell may have gaps between its marks, so its centre is a mean and needn't be a level. Weight in a distant band can pull a mark far out, and the centre too.", "The shares of the highest filled and the lowest empty state are means over any states that are degenerate with them. Those within 0.3 eV can differ, since a flatter band nearby can outweigh that state.", "The rest of the states lies in shells that aren't named, such as most elements' outer s, or in no orbital, as between the atoms. Most metals' empty p shells aren't projected on, so their neighbours' counts and shares take in part of that weight.", "These states are calculated without spin–orbit coupling, which would split Sb 5p.", "The remaining notes are on the crystal's structure and ground state.", "r²SCAN puts Cu's and Ag's filled d levels too high, so such a compound's gap is typically 0.8 to 1.5 eV too narrow, and can close."], "structure": {"cell": {"a": 5.264, "c": 9.94}, "sites": [["Ag", "2b", 0, 0, 0], ["Mo", "2c", "1/3", "2/3", 0.25], ["Sb", "2d", "2/3", "1/3", 0.25], ["O", "12i", 0.0086, 0.388, 0.1418]], "relaxed_in": "r²SCAN", "starting_structure": "a calculated one from the Alexandria database"}, "values": {"filled_shells": {"Ag 4d": {"electrons_per_atom": 9.8, "centre_eV": -1.38, "lower_mark_eV": -3.2, "upper_mark_eV": -0.4}, "Mo 4d": {"electrons_per_atom": 3.3, "centre_eV": -5.39, "lower_mark_eV": -7.0, "upper_mark_eV": -2.6}, "Sb 5s": {"electrons_per_atom": 0.7, "centre_eV": -8.93, "lower_mark_eV": -9.3, "upper_mark_eV": -5.8}, "Sb 5p": {"electrons_per_atom": 1.0, "centre_eV": -5.96, "lower_mark_eV": -6.9, "upper_mark_eV": -3.5}, "O 2p": {"electrons_per_atom": 4.9, "centre_eV": -3.79, "lower_mark_eV": -6.6, "upper_mark_eV": -1.9}}, "shares_within_0.3_eV_of_the_valence_band_top_percent": {"Ag 4d": 61, "O 2p": 34, "Mo 4d": 2, "the rest": 3}, "shares_within_0.3_eV_of_the_conduction_band_bottom_percent": {"Mo 4d": 52, "O 2p": 26, "Sb 5s": 12, "Ag 4d": 1, "the rest": 9}, "shares_of_the_highest_filled_state_percent": {"Ag 4d": 58, "O 2p": 39, "the rest": 2}, "shares_of_the_lowest_empty_state_percent": {"Mo 4d": 53, "O 2p": 22, "Sb 5s": 14, "the rest": 11}}, "ground_state": {"method": "r²SCAN", "program": "our DFT code", "energy_above_hull_meV_per_atom": 115, "magnetic_order": "none"}, "run_times": {"this_property": ["Our DFT code, r²SCAN single point with density of states (18 atoms, 147 k-points, 864-point k-mesh for the density of states): 18 s on 16 vCPUs (AMD EPYC)."]}}